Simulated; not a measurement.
{"formula": "RbAcHgO3", "space_group": "P2_1/m", "property": "orbital make-up of the electronic states", "method": {"name": "r²SCAN, with Löwdin's projections of the states", "program": "our DFT code", "known_error": "In our tests on 61 crystals, our DFT code and VASP agreed within 0.05 eV on a centre and 1 point on a share nine times in ten, but another choice of orbitals often changes a share by 10 to 60% of itself, and typically moves a centre by 0.1 eV, or by 0.3 for an early metal's d and 0.7 for a metal's p."}, "notes": ["Our DFT code projects the states on free atoms' orbitals, made orthogonal by Löwdin's method, and our own script averages over energy, so counts and shares are approximate.", "A shell's centre is the mean energy of the middle 80% of its filled states, over all its element's atoms, and its marks are the means around their 10% and 90% points. Its count includes its share of the bonds, so a formally empty shell has one too.", "What a shell has below the lowest energy that is counted, as in the 2s bands of N, O and F, is left out, so its count can be short.", "Energies are from the valence-band top, and states are counted down to −12 eV, or −17 for Rb 4p and Hg 5d. A shell may have gaps between its marks, so its centre is a mean and needn't be a level. Weight in a distant band can pull a mark far out, and the centre too.", "The shares of the highest filled and the lowest empty state are means over any states that are degenerate with them. Those within 0.3 eV can differ, since a flatter band nearby can outweigh that state.", "The d shell of Ac is wide enough to take in part of the neighbours' states, so its weight in the filled states can be too high.", "The f shell of Ac is empty in the free atom, so its count is mixed in from other states, and its weight in the filled states depends much on the projection.", "r²SCAN puts the empty f levels of Ac too low, so their share of the lowest empty states can be too high.", "These states are calculated without spin–orbit coupling, which would split Hg 5d and Rb 4p.", "The remaining notes are on the crystal's structure and ground state.", "The gap in r²SCAN is typically 20 to 30% too narrow, by our tests.", "With spin–orbit coupling a gap in r²SCAN is usually too narrow, so it needn't be nearer the real one than the gap without."], "caution": "Some of these results are doubtful; see the notes after them.", "structure": {"cell": {"a": 7.27, "b": 3.95, "c": 9.882, "beta": 103.44}, "sites": [["Rb", "2e", 0.027, 0.25, 0.3354], ["Hg", "2e", 0.2743, 0.25, 0.9972], ["Ac", "2e", 0.4754, 0.25, 0.6631], ["O", "2e", 0.2189, 0.25, 0.7941], ["O", "2e", 0.334, 0.25, 0.2026], ["O", "2e", 0.6633, 0.25, 0.4804]], "relaxed_in": "r²SCAN", "starting_structure": "a calculated one from the Alexandria database"}, "values": {"filled_shells": {"Rb 4p": {"electrons_per_atom": 5.9, "centre_eV": -9.59, "lower_mark_eV": -9.9, "upper_mark_eV": -9.5}, "Hg 5d": {"electrons_per_atom": 9.6, "centre_eV": -6.3, "lower_mark_eV": -6.7, "upper_mark_eV": -5.0}, "Ac 6d": {"electrons_per_atom": 1.2, "centre_eV": -1.62, "lower_mark_eV": -5.4, "upper_mark_eV": -0.4}, "Ac 5f": {"electrons_per_atom": 0.5, "centre_eV": -1.17, "lower_mark_eV": -6.3, "upper_mark_eV": -0.2}, "O 2p": {"electrons_per_atom": 5.0, "centre_eV": -1.27, "lower_mark_eV": -3.9, "upper_mark_eV": -0.2}}, "shares_within_0.3_eV_of_the_valence_band_top_percent": {"O 2p": 85, "Ac 5f": 3, "Hg 5d": 3, "Ac 6d": 3, "the rest": 6}, "shares_within_0.3_eV_of_the_conduction_band_bottom_percent": {"O 2p": 22, "Hg 5d": 7, "Ac 6d": 4, "Ac 5f": 3, "the rest": 64}, "shares_of_the_highest_filled_state_percent": {"O 2p": 85, "Ac 5f": 3, "Hg 5d": 3, "Ac 6d": 2, "the rest": 7}, "shares_of_the_lowest_empty_state_percent": {"O 2p": 21, "Hg 5d": 10, "Ac 6d": 2, "Ac 5f": 2, "the rest": 64}}, "ground_state": {"method": "r²SCAN", "program": "our DFT code", "energy_above_hull_meV_per_atom": 52, "magnetic_order": "none"}, "repeats": [{"of": "the analysis of the shells", "report": ["Our own script projected VASP's r²SCAN states of our DFT code's structure on free atoms' orbitals, made orthogonal by Löwdin's method, so counts and shares are approximate.", "Filled states per atom, of the shells that this analysis covers, with their centre, and in brackets their mean energies around the 10% and the 90% mark: Rb 4p, 5.9 electrons at −9.60 eV (−9.88 to −9.45); Hg 5d, 9.6 electrons at −6.28 eV (−6.70 to −4.99); Ac 6d, 1.2 electrons at −1.61 eV (−5.31 to −0.40); Ac 5f, 0.5 electrons at −1.15 eV (−6.28 to −0.17); O 2p, 5.0 electrons at −1.27 eV (−3.95 to −0.20).", "Energies are from the valence-band top, and states are counted down to −12 eV, or −17 for Rb 4p and Hg 5d. A shell may have gaps between its marks, and a little weight in a distant band can pull either one far out. The d shell of Ac is wide enough to take in part of its neighbours' states, so its count can be too high. The f shell of Ac is empty in the free atom, so what is counted in it is mixed in from other states, and depends much on the projection.", "The highest energy at which Rb 4p holds most of the states is −9.35 eV, and the next band begins 2.40 eV above that."]}, {"of": "the analysis of the band edges", "report": ["Our own script projected VASP's r²SCAN states of our DFT code's structure on free atoms' orbitals, made orthogonal by Löwdin's method, so counts and shares are approximate.", "States within 0.3 eV of the valence-band top: 84% O 2p, 3% Ac 5f, 3% Hg 5d, 3% Ac 6d and 6% in other orbitals. The highest filled state itself is 85% O 2p, 3% Ac 5f, 3% Hg 5d, 2% Ac 6d and 7% in other orbitals. The f shell of Ac is empty in the free atom, so its share depends much on the projection.", "States within 0.3 eV of the conduction-band bottom: 22% O 2p, 8% Hg 5d, 4% Ac 6d, 2% Ac 5f and 64% in other orbitals. The lowest empty state itself is 21% O 2p, 11% Hg 5d, 2% Ac 6d, 1% Ac 5f and 65% in other orbitals.", "The analysis covers only Hg 5d, Ac 6d, Ac 5f and O 2p, so any other shell, such as the s of Rb, Hg and Ac, counts among the other orbitals, however large its part."]}], "notes_on_the_results": {"notes": ["The highest energy at which Rb 4p holds most of the states is −9.37 eV, and the next band begins 2.40 eV above that.", "The rest of the states lies in shells that aren't named, such as most elements' outer s, or in no orbital, as between the atoms. At the conduction-band bottom it is so large that the named shells are a poor description. Most metals' empty p shells aren't projected on, so their neighbours' counts and shares take in part of that weight."]}, "run_times": {"this_property": ["Our DFT code, r²SCAN single point with density of states (12 atoms, 84 k-points, 672-point k-mesh for the density of states): 39 s on 16 vCPUs (Intel Xeon)."]}}